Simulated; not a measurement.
{"formula": "TlNiAlF6", "space_group": "P312", "property": "magnetic ground state among collinear orders", "method": {"name": "r²SCAN+U (U = 2.4 eV on Ni)", "program": "dft", "known_error": "On oxides and halides with a U in our tests, it told rightly whether a magnet has a net moment or is an antiferromagnet in 158 of 184, missed measured ordered moments by 0.3 μB on average, and gave an order to 10 of 11 that really have none. Its competing phases and elements may have used any of our builds. Put on one zero, their energies agreed within 0.13 meV per atom in nine of ten, but about one magnetic run in fifty ended in another state."}, "notes": ["The moments are spins alone, and a site's is that within a sphere whose radius is about 0.4 of its atom's shortest bond.", "The values with spin–orbit coupling rest on a further run, with no atom moved and the spins started along c. All the others leave it out.", "In our tests on five chlorides and bromides, the gap in r²SCAN with a U was up to 1.5 eV too narrow. We have tested no fluoride, whose gap may be several eV too narrow."], "caution": "Some of these results are doubtful; see the notes after them.", "values": {"magnetic_order": "ferromagnetic", "kind_of_order_is_decided_in_this_method": false, "net_moment_μB_per_formula_unit": 2.0, "magnetisation_T": 0.17, "site_moments_μB": {"Ni": 1.75}, "with_spin_orbit": {"sizes_of_spin_moments_μB": {"Ni": 1.75}, "net_spin_moment_μB_per_formula_unit": 2.0}, "without_it_on_the_same_k_points": {"sizes_of_spin_moments_μB": {"Ni": 1.75}, "net_spin_moment_μB_per_formula_unit": 2.0}, "list_of_orders": [{"order": "spins opposed in 2/3 of the Ni–Ni pairs at 5.12 Å and all at 6.09 Å", "energy_meV_per_magnetic_atom": -0.1}, {"order": "spins opposed in 2/3 of the Ni–Ni pairs at 5.12 Å and none at 6.09 Å", "energy_meV_per_magnetic_atom": -0.1}, {"order": "spins opposed in none of the Ni–Ni pairs at 5.12 Å and all at 6.09 Å", "energy_meV_per_magnetic_atom": 0.0}, {"order": "parallel spins", "energy_meV_per_magnetic_atom": 0}]}, "structure": {"cell": {"a": 5.124, "c": 6.088}, "sites": [["Tl", "1a", 0, 0, 0], ["Ni", "1d", "1/3", "2/3", 0.5], ["Al", "1f", "2/3", "1/3", 0.5], ["F", "6l", 0.3892, 0.0283, 0.6693]], "relaxed_in": "r²SCAN+U (U = 2.4 eV on Ni)", "starting_structure": "a calculated one from the Alexandria database"}, "ground_state": {"method": "r²SCAN+U", "program": "dft", "energy_above_hull_meV_per_atom": 37}, "notes_on_the_results": {"notes": ["By their coarse meshes of k-points, the list's energies can be several meV off.", "The lowest orders that were compared lie within 1 meV per magnetic atom of each other, so in this method the crystal would order only below about 10 K, if at all, unless other pairs of spins couple more strongly.", "The crystal lies 37 meV per atom above another structure of this formula, one built by analogy with a form of CsNiAlF₆, in space group Imma.", "The magnetic order is undecided, since the lowest states are too close to rank with confidence. One of them has opposed spins and no net moment, and the values are for another.", "No state is clearly lower than this one, of those found from five collinear starts. The list's distances and energies, per Ni, are from rougher runs with fewer k-points, on the structure relaxed from parallel spins. With the full k-points, and relaxed only where that promised a gain, the best other state lies 0.1 meV per Ni lower. That is so slight that parallel spins are shown by convention. The gap depends on the order: in r²SCAN+U and on the same k-points, another state, with opposed spins and no net moment, has a gap that is 0.16 eV wider. The list leaves out the state without moments, which lies at +3104."]}}